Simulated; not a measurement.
{"formula": "C5H8N4OS", "space_group": "P2_1/c", "property": "refractive index and optical absorption", "method": {"name": "r²SCAN+rVV10 by independent particles, moved to HSE06's gap, without excitons, local fields, phonons or spin–orbit coupling", "program": "dft", "known_error": "In our tests on three crystals of molecules or rare-gas atoms the refractive index was 6 to 9% too high, partly because their relaxed cells are denser than the measured ones."}, "notes": ["Local fields, which are strong in a molecule or a molecular ion, would lower the index most along its bonds, and can halve the birefringence, though they hardly changed a carbonate's.", "The onsets rest on HSE06's gap, which is too narrow in such crystals, and leave out excitons, which lower a real edge and so take back much of that error, or reverse it. In our two tests, that gap lay 0.3 and 0.4 eV above the measured edge of absorption.", "Coordinates of k are in the reciprocal axes of the conventional cell.", "The remaining notes are on the crystal's structure and ground state.", "In a crystal of molecules, the gap in r²SCAN+rVV10 was typically 35 to 45% narrower than by G₀W₀ in our tests."], "values": {"refractive_index_at_long_wavelengths": 1.76, "electronic_permittivity": 3.1, "refractive_index_at_589_nm": 1.8, "refractive_index_at_589_nm_by_polarisation": {"at 39° from c": 1.64, "along b": 1.85, "at 40° from a": 1.9}, "birefringence_at_long_wavelengths": 0.233, "birefringence_at_589_nm": 0.255, "abbe_number": 27, "onset_of_direct_absorption_at_1_per_μm_eV": 4.47, "onset_above_band_gap_eV": 0.01, "onset_of_direct_absorption_at_10_per_μm_eV": 4.51, "direct_absorption_at_589_nm_per_μm": 0, "efficiency_of_an_ideal_solar_cell_0.5_μm_thick_by_direct_absorption_percent": 0.0}, "structure": {"cell": {"a": 4.956, "b": 18.639, "c": 7.928, "beta": 90.74}, "sites": [["C", "4e", 0.084, 0.1629, 0.3755], ["C", "4e", 0.0536, 0.6265, 0.4108], ["C", "4e", 0.0962, 0.6806, 0.2715], ["C", "4e", 0.2403, 0.0868, 0.5689], ["C", "4e", 0.2652, 0.2079, 0.4501], ["H", "4e", 0.0468, 0.7339, 0.3201], ["H", "4e", 0.0951, 0.5562, 0.673], ["H", "4e", 0.1679, 0.5183, 0.1237], ["H", "4e", 0.2305, 0.4947, 0.555], ["H", "4e", 0.3077, 0.2368, 0.9204], ["H", "4e", 0.308, 0.6807, 0.2336], ["H", "4e", 0.4226, 0.0257, 0.7476], ["H", "4e", 0.4653, 0.6102, 0.4398], ["O", "4e", 0.1737, 0.1121, 0.0346], ["N", "4e", 0.0702, 0.0948, 0.4416], ["N", "4e", 0.2649, 0.0276, 0.6636], ["N", "4e", 0.2633, 0.5447, 0.6048], ["N", "4e", 0.2753, 0.5943, 0.4711], ["S", "4e", 0.4306, 0.164, 0.614]], "relaxed_in": "r²SCAN+rVV10", "starting_structure": "a measured one from the Crystallography Open Database"}, "ground_state": {"method": "r²SCAN+rVV10", "program": "dft", "energy_above_hull_meV_per_atom": 186, "magnetic_order": "none"}, "notes_on_the_results": {"notes": ["Every transition is moved up by 0.82 eV, which makes the least direct gap 4.47 eV, as in HSE06. That is also its band gap, to within 0.02 eV.", "The transition across r²SCAN+rVV10's least direct gap, at a point near k = (0.46, 0, −0.21), is weak: its Kane energy 2|p|²/m is 0.47 eV, as a mean over polarisations. The first transition at that point whose mean Kane energy is 1 eV or more lies 0.26 eV higher. But absorption is strong just above that gap, so the transition across the least direct gap doesn't describe the edge.", "Some polarisation reaches 1 per μm at 4.47 eV, and at 4.64 eV all of them do, a spread of 0.17 eV. The first polarisation lies along b and the last along c, 90° apart.", "Up to 11 eV, the mean ε₂, smoothed by 0.1 eV, has 7 peaks, of which the lowest in energy and the most prominent are 2.3 at 4.8 eV, 1.6 at 5.3 eV, 3.1 at 6.5 eV and 3.0 at 9.2 eV.", "The remaining notes are on the crystal's structure and ground state.", "Its volume ends 6% smaller than in the measured structure from which it began. The calculation leaves out thermal and zero-point expansion."]}, "run_times": {"this_property": ["HSE06 single point with band energies (76 atoms, 8 k-points, bands at 6 k-points): 25 s on 32 vCPUs (Intel Xeon).", "r²SCAN+rVV10 single point with independent-particle optics (76 atoms, 24 k-points, 12-point k-mesh for the optics, 300 bands, k·p interpolation between the k-points): 57 s on 16 vCPUs (Intel Xeon).", "r²SCAN+rVV10 single point with independent-particle optics (76 atoms, 24 k-points, 1 k-point for the optics, 113 empty bands): 51 s on 16 vCPUs (Intel Xeon).", "Together these used 42 vCPU-minutes."]}}